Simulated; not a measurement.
{"formula": "Rb3Ac2PuTe6", "space_group": "C2/m", "property": "relaxed structure and formation energy", "method": {"name": "r²SCAN+rVV10", "program": "dft", "known_error": "On compounds of Pa to Cm in our tests, with or without rVV10, it missed over 50 measured formation enthalpies by 0.07 to 0.08 eV per atom and 147 volumes by 2.2% on average."}, "notes": ["A learned potential took the relaxation's first steps, and DFT finished it. No distortion of lower symmetry was looked for, except any that an order of spins or orbitals brings, so the crystal may be unstable against one.", "The values with spin–orbit coupling rest on a further run, with no atom moved and the spins started along c. All the others leave it out. With Pa to Cm we haven't tested the coupling's effect on the formation energy against measurement, and it can differ much between functionals and between programs.", "The hull is built from a list of measured and predicted phases of these elements, in the same method. Most of those were relaxed by a learned potential and then loosely by DFT, which in a few left the potential's cell as it was.", "In our tests the cohesive energies of Th to Cm missed by up to 1 eV per atom.", "The density takes Pu's mass number as 244.", "A label such as Rb1 counts that element's sites, in the structure's order.", "The formation energy is relative to bcc Rb, fcc Ac, distorted δ-Pu (not its usual form, antiferromagnetic in r²SCAN+rVV10, unlike the real metal) and trigonal Te.", "Our list of phases has no other structure of this formula, so none was compared.", "A partly filled 5f shell has several states in r²SCAN, and a calculation can end in one that is up to 0.1 eV per atom above the lowest, with another gap and another ranking of the magnetic orders.", "The moments on plutonium are the spins alone, without the orbital moment, which opposes the spin and is usually as large or larger. The real moments on plutonium, and their order, may be quite different, or they may vanish. With five 5f electrons plutonium's real moment is about 1 μB at most, and with six it is zero, so a larger spin here doesn't mean a larger real moment.", "Actinium and plutonium have no stable isotopes, so this crystal is radioactive.", "With moments on an open 5f shell, the gap in r²SCAN+rVV10 was typically one to two thirds of HSE06's in our tests, both without spin–orbit coupling, which may narrow them.", "r²SCAN+rVV10 can choose the wrong magnetic order, or give one to a crystal that really has none."], "caution": "Some of these results are doubtful; see the notes after them.", "structure": {"cell": {"a": 8.28, "b": 14.292, "c": 8.859, "beta": 108.14}, "sites": [["Rb", "2a", 0, 0, 0], ["Rb", "4g", 0, 0.33, 0], ["Ac", "4h", 0, 0.1662, 0.5], ["Pu", "2d", 0, 0.5, 0.5], ["Te", "4i", 0.2506, 0, 0.7134], ["Te", "8j", 0.2308, 0.3398, 0.712]], "relaxed_in": "r²SCAN+rVV10", "before_relaxation": {"source": "a calculated one from the Alexandria database", "space_group": "C2/m", "cell": {"a": 8.329, "b": 14.428, "c": 8.986, "beta": 108.03}, "sites": [["Rb", "2a", 0, 0, 0], ["Rb", "4g", 0, 0.3309, 0], ["Ac", "4h", 0, 0.1663, 0.5], ["Pu", "2d", 0, 0.5, 0.5], ["Te", "4i", 0.2497, 0, 0.7084], ["Te", "8j", 0.2293, 0.3399, 0.7078]]}}, "values": {"formation_energy_eV_per_atom": -1.655, "energy_above_hull_meV_per_atom": 5, "cohesive_energy_eV_per_atom": 4.06, "band_gap_eV": 0.91, "gap_is_direct": false, "least_direct_gap_eV": 0.97, "density_g_per_cm3": 5.73, "volume_Å3_per_atom": 41.51, "magnetic_order": "ferromagnetic", "kind_of_order_is_decided_in_this_method": false, "net_moment_μB_per_formula_unit": 5.0, "formation_energy_with_spin_orbit_eV_per_atom": -1.64, "band_gap_with_spin_orbit_eV": 0.84, "dimensions_of_bonding": 3, "is_polar": false, "nearest_neighbours_Å": {"Pu–Te": 3.19, "Ac–Te": 3.33, "Rb–Te": 3.63}, "neighbours": {"Rb1": "6 Te (4 at 3.63 and 2 at 3.75 Å) [RbTe₆ octahedron, angles 78 to 102°]", "Rb2": "6 Te (2 at 3.64, 2 at 3.65 and 2 at 3.72 Å) [RbTe₆ octahedron, angles 78 to 100°]", "Ac": "6 Te at 3.33 Å [AcTe₆ octahedron, angles 84 to 94°]", "Pu": "6 Te (4 at 3.19 and 2 at 3.20 Å) [PuTe₆ octahedron]", "Te1": "1 Pu at 3.20 Å, 2 Ac at 3.33 Å and 3 Rb (2 at 3.65 and 1 at 3.75 Å)", "Te2": "1 Pu at 3.19 Å, 2 Ac at 3.33 Å and 3 Rb (1 at 3.63, 1 at 3.64 and 1 at 3.72 Å)"}, "lowest_mixture_of_other_formulas": [{"formula": "RbAcTe2", "space_group": "R-3m", "share_of_atoms": 0.667, "formation_energy_eV_per_atom": -1.763, "structure_is_by_analogy": true}, {"formula": "RbPuTe2", "space_group": "R-3m", "share_of_atoms": 0.333, "formation_energy_eV_per_atom": -1.453, "structure_is_by_analogy": true}], "energy_above_that_mixture_meV_per_atom": 5}, "notes_on_the_results": {"notes": ["Another state ties with parallel spins, which are shown by convention.", "Through its 6 Te, Ac shares edges with 3 Ac and 3 Pu. Through its 6 Te, Pu shares edges with 6 Ac. That count leaves out Rb.", "The magnetic order is undecided, since the lowest states are too close to rank with confidence.", "The gap depends on the order: in r²SCAN+rVV10 and on the same k-points, another state, with opposed spins and no net moment, has a gap that is 0.09 eV wider.", "The band gap is indirect, from Γ to the zone-boundary point k = (0, 1, 0). Both edges of the gap belong to the majority spin. The least direct gap within one spin lies at the zone-boundary point k = (0, 1, 0). Here k is in the reciprocal axes of the conventional cell."]}, "run_times": {"relaxation_and_ground_state": ["The learned potential PET-OMat, first guess at the structure, which DFT may not use (12 atoms): 7 s on 4 vCPUs (Intel Xeon).", "r²SCAN+rVV10 single point (12 atoms, 3×3×3 k-mesh, spin-polarised): 2.9 min on 4 vCPUs (AMD EPYC).", "r²SCAN+rVV10 single point, 9 runs (spin-polarised): from 48 s (12 atoms, 48 k-points, light settings) to 3.4 min (12 atoms, 128 k-points) on 16 vCPUs, summing to 13 min.", "r²SCAN+rVV10 relaxation, 5 runs (spin-polarised): from 2.8 min (12 atoms, 36 k-points, 6 steps) to 16 min (24 atoms, 72 k-points, 2 steps) on 16 vCPUs, summing to 42 min.", "r²SCAN+rVV10 relaxation (24 atoms, 24 k-points, spin-polarised, 7 steps): 56 min on 32 vCPUs (Intel Xeon).", "r²SCAN+rVV10 relaxation, with its SCF unconverged (24 atoms, 24 k-points, spin-polarised): 9.7 min on 16 vCPUs (Intel Xeon).", "r²SCAN+rVV10 single point with band energies, 3 runs (12 atoms, spin-polarised): from 46 s (3×3×3 k-mesh, bands at 14 k-points) to 3.9 min (144 k-points, bands at 97 k-points) on 16 vCPUs, summing to 7.9 min.", "r²SCAN+rVV10+SOC single point with band energies (12 atoms, 3×3×3 k-mesh, bands at 14 k-points): 4.3 min on 16 vCPUs (AMD EPYC).", "Together these used 50 vCPU-hours."]}}